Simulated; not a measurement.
{"formula": "LaCo4B", "space_group": "P6/mmm", "property": "surface energy and work function", "of": {"face": "(1 0 -1 0)", "terminations": ["half a plane of La2Co2, with CoB at 1.49 Å beneath it as cut", "half a plane of La2Co2, with CoB at 1.49 Å beneath it as cut"]}, "method": {"name": "r²SCAN on a slab", "program": "dft", "known_error": "In our r²SCAN tests on four faces of Fe and Ni, work functions were 0.25 to 1.0 eV too low, and Fe's mean surface energy matched measurement; other magnets' are untested."}, "notes": ["The slab was started in the crystal's magnetic order, and no other was tried at the face.", "The surface stress is rough: in our test on one face of a metal, it went from 0.8 to 1.9 N/m with the mesh and the thickness.", "The moments are sizes, for each element's outermost atoms, however deep those lie. Each is within a sphere whose radius is about 0.4 of its atom's shortest bond, so a change in that bond at the face changes the value by that alone.", "The cut leaves half of one plane on each side, and a face that ends in a whole plane can have very different values.", "The cut breaks 43.3 La–Co (2.92 to 3.25 Å), 20.2 Co–Co (2.47 to 2.98 Å), 8.7 La–B (2.93 to 3.00 Å), 5.8 Co–B (2.06 Å) and 5.8 La–La (3.38 Å) bonds per nm², for the two new faces together.", "The slab's two sides end in the same planes, but their atoms may lie differently, so its energy and stress are their means, and any pair of numbers has one for each.", "The slab is bare and stoichiometric. A learned potential (PET-OMat) chose its cut and starting positions, from which r²SCAN relaxed it, with its middle held. A reconstruction may have been missed, and no other thickness was tried.", "The remaining notes are on the crystal's structure and ground state.", "r²SCAN puts the magnetic metals Cr, Fe and Co too low in energy beside many of their compounds, so one that has been made can seem unstable, most of all where that element is among its competing phases.", "r²SCAN can give a metal moments that are too large, or that the real one lacks, and can choose the wrong order."], "caution": "The crystal's structure or ground state is in some doubt; see the notes after the results.", "structure": {"cell": {"a": 5.16, "c": 6.766}, "sites": [["La", "1a", 0, 0, 0], ["La", "1b", 0, 0, 0.5], ["Co", "2c", "1/3", "2/3", 0], ["Co", "6i", 0.5, 0, 0.2888], ["B", "2d", "1/3", "2/3", 0.5]], "relaxed_in": "r²SCAN", "starting_structure": "a calculated one from the Materials Project", "slab": {"atoms": 36, "thickness_A": 13.5, "surface_cell": {"a": 5.12, "b": 6.77, "gamma": 90.0}}}, "values": {"mean_surface_energy_J_per_m2": 1.66, "work_function_eV": [2.63, 2.78], "mean_tensile_surface_stress_averaged_over_directions_N_per_m": 2.1, "outer_atoms_move_out_from_slab_middle_A": [{"La": -0.2, "Co": -0.22}, {"La": -0.22, "Co": -0.22}], "moment_within_spheres_of_topmost_atoms_μB": [{"Co": 1.8}, {"Co": 1.78}], "their_moment_within_spheres_in_the_crystal_μB": [{"Co": 1.0}, {"Co": 1.0}]}, "ground_state": {"method": "r²SCAN", "program": "dft", "energy_above_hull_meV_per_atom": 96, "magnetic_order": "ferromagnetic"}, "notes_on_the_results": {"notes": ["Another cut of this face gives 1.79 J/m², as the mean of its two sides.", "The remaining notes are on the crystal's structure and ground state.", "A distortion to a lower symmetry strains the crystal by up to 1.4% and shifts atoms by up to 0.03 Å, which is averaged out in the structure that is given."]}, "run_times": {"this_property": ["The learned potential PET-OMat, first guess at the structure, which DFT may not use (12 atoms): 9 s on 4 vCPUs (Intel Xeon).", "The learned potential PET-OMat, screening and relaxations of candidate slabs, 3 runs (at most 96 atoms): from 78 s (1 face) to 2.5 min (12 faces) on 16 vCPUs, summing to 5.3 min.", "r²SCAN relaxation in a fixed cell, 3 runs (spin-polarised, cell with vacuum): from 7.4 min (36 atoms, 48 k-points, 8 steps) to 11 min (36 atoms, 48 k-points, 9 steps) on 16 vCPUs, summing to 29 min.", "r²SCAN relaxation in a fixed cell (24 atoms, 64 k-points, spin-polarised, cell with vacuum, 5 steps): 5.0 min on 4 vCPUs (Intel Xeon Platinum 8375C).", "r²SCAN single point, 6 runs (spin-polarised): from 68 s (12 atoms, 1,210 k-points) to 5.8 min (36 atoms, 88 k-points, cell with vacuum) on 16 vCPUs, summing to 18 min.", "r²SCAN single point (36 atoms, 88 k-points, spin-polarised, cell with vacuum): 13 s on one H100 GPU.", "Together these used 14 vCPU-hours and 13 s of an H100.", "These runs were for 4 cuts of its faces together."]}}